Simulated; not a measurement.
{"formula": "La2Y4Ge3O2", "space_group": "I4/mmm", "property": "magnetic moments under pressure", "method": {"name": "r²SCAN, from cells of slightly less and more volume with the shape and atoms relaxed, at 0 K", "program": "dft", "known_error": "In our tests of r²SCAN on three strongly magnetic metals, the net moment's fall with pressure was within 12% of the measured one in two of them, but three times too small in YFe₂, and in 29 crystals whose d ln m/d ln V was 1 or more, another meta-GGA found no magnetic order in half, and typically differed by a factor of two in the rest."}, "notes": ["The remaining notes are on the crystal's structure and ground state.", "r²SCAN can give a metal moments that are too large, or that the real one lacks, and can choose the wrong order."], "structure": {"cell": {"a": 4.583, "c": 24.435}, "sites": [["La", "4e", 0, 0, 0.3016], ["Y", "8g", 0, 0.5, 0.0792], ["Ge", "2a", 0, 0, 0], ["Ge", "4e", 0, 0, 0.1675], ["O", "4e", 0, 0, 0.4103]], "relaxed_in": "r²SCAN", "starting_structure": "a calculated one from the Alexandria database"}, "values": {"log_moment_slope_with_log_volume": 1.2, "hydrostatic_bulk_modulus_GPa": 81.9}, "ground_state": {"method": "r²SCAN", "program": "dft", "energy_above_hull_meV_per_atom": 34, "magnetic_order": "ferromagnetic", "kind_of_order_is_decided_in_this_method": false}, "notes_on_the_results": {"notes": ["With 2% less and more volume (steps of 0.02 in ln V), and the shape and atoms relaxed, in the same magnetic order, the pressure changes by +1.71 and −1.57 GPa, which is a bulk modulus of 81.9 GPa. Each 1% of volume changes a by 0.29% and c by 0.42%.", "The integral of the spin density's size, which is 0.13 μB per atom, changes by −2.20% when squeezed and by +2.58% when stretched, so d ln m/d ln V is 1.20. The net moment changes by −0.018 and +0.023 μB per formula unit."]}, "run_times": {"this_property": ["r²SCAN relaxation in a fixed cell, 5 runs (11 atoms, 400 k-points, spin-polarised): from 21 s (3 steps) to 54 s (4 steps) on 16 vCPUs, summing to 3.0 min."]}}